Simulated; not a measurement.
{"step": "BBB* → B2* + B*", "face": "δ-Ni₂Si(100)", "about": "Part of a survey of atoms and small clusters of C, B, Si and P, some with N or O, which a precursor or co-reactant might leave in the thermal atomic layer deposition of Ni2Si on itself. The slab was cut from the crystal at rev-vdW-DF2's lattice (a = 5.016, b = 3.715, c = 7.040 Å), and is 6.9 Å thick, with its lowest 44% of atoms held and Ni outermost. In rev-vdW-DF2 it had the lowest surface energy, by only 1 to 3%, of 57 endings of 9 low-index faces that aren't polar, each in its smallest cell, at chemical potentials midway between those of the film's equilibria with its two neighbouring solids. In rev-vdW-DF2's tests of this slab with Cl, CO and an adatom, a finer k-mesh than the energies' moved an energy of adsorption by up to 0.007 eV (0.5%), a wider cell (where the site was the same) by 0.009 eV (0.7%), and more held layers by 0.07 eV (5.0%), where the percentages are of those energies' mean size. The film is taken to be this form of the crystal, though it may grow in another, or be amorphous.", "method": "Plane-wave PAW DFT in our DFT code. rev-vdW-DF2 made the structures and vibrations, from starts that learned potentials proposed, and r²SCAN+rVV10, optB88-vdW and RPBE are single points on those structures. optB88-vdW is close kin to rev-vdW-DF2, so their agreement shows little, and RPBE has no dispersion, so it binds large fragments too weakly. A star marks what is adsorbed. Each fragment is alone in its cell on a clean face, where a film that grows is crowded and rough. Energies are electronic, with no zero-point energy unless they say so. The slab is Ni48Si24, with its lowest 32 atoms held, in a cell of 1.05 nm² by 20 Å, with a dipole correction. Its k-mesh is 2×2 shifted for structures and 3×3 for energies, which are extrapolated from a Gaussian smearing of 0.2 eV. Each energy had a search for lower electronic states. rev-vdW-DF2's also tested for a magnet, and the other methods have spin only where it found one. Wavenumbers are with the slab held still, so by the reduced mass the stretch of a bond to one of its atoms is too low, by up to about half where that atom is much the lighter. Reactants and products are each at their lowest found, and apart, from runs that aren't among those timed here. Atoms count as bonded within 1.22 times the sum of their covalent radii plus 0.1 Å, and hollows of different stacking aren't told apart.", "search": "The learned potential PET-MAD began 18 scans and 40 guesses with the bonds half made, and refined the lowest, which it also tried at 24 other places. Another learned potential climbed from 32 copies of the lowest tops. DFT tried 2 of the lowest paths, and a lower one may exist. Moves between sites and conformers are taken to be faster than the step. One calculator jumped between all these structures, which is the likely cause of any warning on its trajectory's energy.", "known_errors": ["Against 15 barriers of small molecules on Ru, Rh, Ir and NiAl, derived from measurements (three are those of functionals that match molecular beams, one of them RPBE), the mean absolute error was 0.41 eV (46% of the mean size) in rev-vdW-DF2, 0.50 (55%) in r²SCAN+rVV10, 0.35 (39%) in optB88-vdW and 0.16 (18%) in RPBE. On average rev-vdW-DF2 put the 7 from the gas 0.56 eV (77%) too low, the 5 splittings on the surface 0.29 eV (31%) too low and the 3 recombinations 0.28 eV (22%) too high. In rev-vdW-DF2, 29 differences between them of over 0.2 eV (0.87 on average) were 58% off, and 86% had the right sign. So rev-vdW-DF2 missed our pass mark (0.2 eV and 25%, with differences under 50% off and 85% right in sign). RPBE met it. Trends between faces are barely tested. No measured case had a halogen, a precursor or a large ligand, or was on Mo or a silicide.", "No measured case had B, Si, P, a bare cluster or a C–C scission, and the error in an energy of formation grows with each atom.", "A random 162 steps were searched again on PET-MAD alone, about three times as hard and from another seed. In rev-vdW-DF2 its top was over 0.1 eV lower (about 14% of a typical barrier) in 24, and that much higher in 11. Only 10 of the lower ones were converged saddles that lead to the products, and those were at most 0.5 eV lower.", "As a test of the program alone, VASP made r²SCAN+rVV10 single points on the same structures for 1099 steps of smaller fragments without spin. Its barriers differed from our DFT code's by a mean 0.004 eV (0.6% of their mean size), and by at most 0.03."], "outcome": "The top is a saddle that was converged on DFT's forces, with a negative curvature along its mode. DFT relaxations from its two sides gave the structures before and after it. Those could stop at 0.05 eV/Å, so either may be a shelf and no true minimum.", "top_above_the_reactants_eV": {"rev-vdW-DF2": 0.68, "r²SCAN+rVV10": 0.66, "optB88-vdW": 0.79, "RPBE": 0.58, "range": "0.21 eV, 31% of their mean size (0.13 eV without RPBE)"}, "reaction_energy_eV": {"rev-vdW-DF2": 0.53, "r²SCAN+rVV10": 0.4, "optB88-vdW": 0.51, "RPBE": 0.6, "range": "0.20 eV, 39% of their mean size (0.13 eV without RPBE)", "signs": "agree"}, "rates": {"about": "By transition-state theory, at kT/h over the highest in free energy of the top and the two sides, with no tunnelling, diffusion or count of equivalent paths. Where two fragments meet, a constant is per site, and is to be multiplied by both coverages. The adsorbate's atoms vibrate harmonically on a rigid slab, with imaginary modes and those under 50 cm⁻¹ raised to that, which understates the entropy of what is loosely bound.", "°C": [200, 300, 400], "forward": {"rev-vdW-DF2_zero_point_change_to_the_top_eV": -0.04, "rev-vdW-DF2_prefactor_over_the_top_at_300_°C_per_s": "5.1e+12", "log10_rate_constant_per_s": {"rev-vdW-DF2": [5.9, 7.1, 8.0], "r²SCAN+rVV10": [6.1, 7.3, 8.1], "optB88-vdW": [4.7, 6.2, 7.2], "RPBE": [6.4, 7.5, 8.4], "range": [1.7, 1.3, 1.2], "range_without_RPBE": [1.4, 1.1, 0.9]}}, "backward": {"rev-vdW-DF2_zero_point_change_to_the_top_eV": -0.05, "rev-vdW-DF2_prefactor_over_the_top_at_300_°C_per_s": "7.9e+12", "log10_rate_constant_per_s": {"rev-vdW-DF2": [11.7, 12.0, 12.1], "r²SCAN+rVV10": [10.6, 11.0, 11.3], "optB88-vdW": [10.4, 10.9, 11.2], "RPBE": [13.0, 13.1, 13.1], "range": [2.6, 2.2, 1.9], "range_without_RPBE": [1.3, 1.1, 0.9]}}}, "in_rev-vdW-DF2": {"apart": {"BBB*": "B to 4 Ni and 2 Si; B to 2 Ni; B to 4 Ni and 1 Si", "B*": "B to 3 Ni and 3 Si", "B2*": "B to 3 Ni and 2 Si (×2)"}, "along_the_path": {"before": {"eV_against_the_top_on_the_structures_mesh": -0.32, "parting_B1–B2_Å": 1.69, "bonded": "B to 2 Ni and 1 Si; B to 3 Ni and 2 Si (×2)"}, "top": {"eV_against_the_top_on_the_structures_mesh": 0.0, "parting_B1–B2_Å": 2.55, "bonded": "B to 4 Ni and 1 Si; B to 3 Ni and 2 Si (×2)"}, "after": {"eV_against_the_top_on_the_structures_mesh": -0.02, "parting_B1–B2_Å": 2.83, "bonded": "B to 4 Ni and 1 Si; B to 3 Ni and 2 Si (×2)"}}, "at_the_top": {"bonds_to_the_slab_Å": {"B1–Ni(s)": [2.05, 2.05, 2.06, 2.06], "B1–Si(s)": [2.09], "B2–Ni(s)": [2.08, 2.08, 2.16], "B2–Si(s)": [2.19, 2.19], "B3–Ni(s)": [2.05, 2.14, 2.14], "B3–Si(s)": [2.21, 2.21]}, "own_bonds_Å": {"B2–B3": 1.69}, "bader_charge_e": -1.06, "bader_charges_e": {"B1": -0.33, "B2": -0.4, "B3": -0.33}, "work_function_eV": {"clean": 4.95, "with_it": 5.19}, "d_band_centre_of_the_bonded_atoms_when_clean_eV": -1.52, "largest_move_of_a_slab_atom_Å": 0.84, "wavenumbers_cm-1": "266 351 371 385 452 462 487 537 801", "structure_Å": "B1 0.00 0.00 0.61; B2 1.73 1.83 0.20; B3 2.89 3.05 0.41; Si(s) -0.14 -0.14 -1.47; Ni(s) -0.30 1.85 -0.25; Ni(s) 1.86 -0.20 -0.25; Ni(s) 0.21 -1.96 0.08; Ni(s) -1.97 0.10 0.08; Ni(s) 1.55 1.63 -1.94; Si(s) 1.03 3.76 -0.56; Si(s) 3.70 1.23 -0.56; Ni(s) 3.30 3.49 -1.55; Ni(s) 2.73 5.15 0.09; Ni(s) 5.00 3.00 0.09"}}, "doubts": ["Some of these results are doubtful; see the notes after them."], "notes_on_the_results": {"doubts": ["On a rigid slab the saddle has no imaginary mode, so its lowest one is left out of the rates.", "The top moves an atom of the slab by 0.84 Å, so it doesn't simply lie on the face as that was cut."]}, "run_times": ["a search for a fragment's poses with the learned potential PET-MAD (75 atoms): 488 s on 16 vCPUs (Intel Xeon).", "a search for a step's saddles with the learned potential PET-MAD (75 atoms): 666 s on 16 vCPUs (Intel Xeon).", "rev-vdW-DF2 search for a saddle and its ends in our DFT code, with the learned potential PET-MAD choosing the steps (75 atoms): 382 s on 16 vCPUs (AMD EPYC).", "rev-vdW-DF2 relaxation of a slab in our DFT code (72 atoms): 23 s on 16 vCPUs (AMD EPYC).", "rev-vdW-DF2 single point on a slab in our DFT code, with a search for lower electronic states, 3 runs (72 to 75 atoms): 23 to 330 s each on 16 vCPUs (AMD EPYC).", "r²SCAN+rVV10 single point on a slab in our DFT code, with a search for lower electronic states, 2 runs (72 to 75 atoms): 115 to 119 s each on 16 vCPUs (AMD EPYC).", "optB88-vdW single point on a slab in our DFT code, with a search for lower electronic states, 2 runs (72 to 75 atoms): 31 to 40 s each on 16 vCPUs (AMD EPYC).", "RPBE single point on a slab in our DFT code, with a search for lower electronic states, 2 runs (72 to 75 atoms): 31 to 32 s each on 16 vCPUs (AMD EPYC).", "searches for saddles and their ends with a learned potential, and not DFT (75 atoms): 11 s on one shared H100.", "rev-vdW-DF2 force constants of an adsorbate by finite differences in our DFT code (75 atoms): 215 s on 16 vCPUs (AMD EPYC)."]}